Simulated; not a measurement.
{"formula": "Ca2AgCuF8", "space_group": "P-1", "property": "relaxed structure and formation energy", "method": {"name": "r²SCAN", "program": "dft", "known_error": "On oxides and halides in our tests, it missed measured formation enthalpies by 0.07 eV per atom and volumes by 1% on average. Its competing phases and elements may have used any of our builds. Put on one zero, their energies agreed within 0.13 meV per atom in nine of ten, but about one magnetic run in fifty ended in another state."}, "notes": ["A learned potential took the relaxation's first steps, and DFT finished it. No distortion of lower symmetry was looked for, except any that an order of spins or orbitals brings, so the crystal may be unstable against one.", "The hull is built from a list of measured and predicted phases of these elements, in the same method. Most of those were relaxed by a learned potential and then loosely by DFT, which in a few left the potential's cell as it was.", "In our tests the cohesive energies of 22 transition metals missed by 0.4 eV per atom on average, and a compound carries its elements' errors in proportion.", "A label such as F1 counts that element's sites, in the structure's order.", "The formation energy is relative to fcc Ag, fcc Ca, fcc Cu and F₂ molecules.", "Our list of phases has no other structure of this formula, so none was compared.", "r²SCAN can choose the wrong magnetic order, or give one to a crystal that really has none."], "caution": "Some of these results are doubtful; see the notes after them.", "values": {"formation_energy_eV_per_atom": -2.892, "energy_above_hull_meV_per_atom": 37, "cohesive_energy_eV_per_atom": 4.39, "band_gap_eV": 1.19, "gap_is_direct": false, "least_direct_gap_eV": 1.5, "density_g_per_cm3": 4.21, "volume_Å3_per_atom": 13.28, "magnetic_order": "ferrimagnetic", "kind_of_order_is_decided_in_this_method": true, "net_moment_μB_per_formula_unit": 0.0, "dimensions_of_bonding": 3, "is_polar": false, "nearest_neighbours_Å": {"Cu–F": 1.89, "Ag–F": 2.08, "Ca–F": 2.3}, "neighbours": {"Ag": "8 F (4 at 2.08 to 2.12 and 4 at 2.72 to 2.75 Å)", "Ca": "8 F at 2.30 to 2.44 Å [CaF₈ cube]", "Cu": "4 F (2 at 1.89 and 2 at 1.92 Å) [CuF₄ square, angles 84 to 96°]", "F1": "1 Ag at 2.12 Å and 2 Ca at 2.30 and 2.35 Å", "F2": "1 Cu at 1.89 Å, 2 Ca at 2.36 and 2.44 Å and 1 Ag at 2.75 Å", "F3": "1 Cu at 1.92 Å and 2 Ca at 2.35 and 2.36 Å", "F4": "2 Ag at 2.08 and 2.72 Å and 2 Ca at 2.31 and 2.42 Å"}, "shortest_distances_of_other_pairs_Å": {"Ca–Cu": 3.42, "Ag–Ca": 3.52, "Ca–Ca": 3.83, "Ag–Cu": 3.9, "Ag–Ag": 3.91, "Cu–Cu": 3.91}, "lowest_mixture_of_other_formulas": [{"formula": "CaAgF4", "space_group": "I4/mcm", "share_of_atoms": 0.5, "formation_energy_eV_per_atom": -2.798, "structure_is_by_analogy": true}, {"formula": "CaCuF4", "space_group": "I4/mcm", "share_of_atoms": 0.5, "formation_energy_eV_per_atom": -3.06, "structure_is_from": "the Materials Project"}], "energy_above_that_mixture_meV_per_atom": 37}, "structure": {"cell": {"a": 3.907, "b": 5.327, "c": 7.8, "alpha": 82.27, "beta": 88.85, "gamma": 82.08}, "sites": [["Ag", "1a", 0, 0, 0], ["Ca", "2i", 0.4966, 0.4894, 0.2556], ["Cu", "1b", 0, 0, 0.5], ["F", "2i", 0.0534, 0.2706, 0.7796], ["F", "2i", 0.0581, 0.2232, 0.2948], ["F", "2i", 0.4041, 0.7608, 0.4714], ["F", "2i", 0.449, 0.7467, 0.9739]], "relaxed_in": "r²SCAN", "before_relaxation": {"source": "a calculated one from the Alexandria database", "space_group": "P-1", "cell": {"a": 3.984, "b": 5.433, "c": 7.956, "alpha": 81.78, "beta": 88.48, "gamma": 81.61}, "sites": [["Ag", "1a", 0, 0, 0], ["Ca", "2i", 0.4961, 0.4889, 0.2554], ["Cu", "1b", 0, 0, 0.5], ["F", "2i", 0.0546, 0.2772, 0.7831], ["F", "2i", 0.0623, 0.2233, 0.297], ["F", "2i", 0.3972, 0.7565, 0.4708], ["F", "2i", 0.4454, 0.7443, 0.9718]]}}, "notes_on_the_results": {"notes": ["Through its 8 F, Ag shares edges with 2 Ag and 8 Ca, and corners with 2 Cu. Through its 8 F, Ca shares edges with 4 Ag, 4 Ca and 1 Cu, and corners with 2 Cu. Through its 4 F, Cu shares edges with 2 Ca, and corners with 2 Ag and 4 Ca.", "The band gap runs from the top of the valence bands at Γ in the spin of the positive moments to the bottom of the conduction bands at the zone-boundary point k = (0.5, 0.5, 0.5) in the other. The least direct gap within one spin lies at the zone-boundary point k = (0.5, 0.5, 0). Here k is in the reciprocal axes of the conventional cell.", "Without a U, the gap in r²SCAN of a compound with moments on an open d shell can be several times too narrow."]}, "run_times": {"relaxation_and_ground_state": ["The learned potential PET-MAD, first guess at the structure, which DFT may not use (12 atoms): 10 s on 4 vCPUs (Intel Xeon).", "r²SCAN single point, 8 runs (12 atoms, 72 k-points): from 14 s (light settings) to 27 s (spin-polarised) on 4 vCPUs (AMD EPYC), summing to 2.6 min.", "r²SCAN single point, 14 runs (spin-polarised): from 8 s (24 atoms, 36 k-points, light settings) to 27 s (24 atoms, 140 k-points) on 16 vCPUs (AMD EPYC), summing to 3.6 min.", "r²SCAN relaxation (12 atoms, 126 k-points, spin-polarised, 6 steps): 22 s on 16 vCPUs (AMD EPYC).", "r²SCAN single point with band energies, 2 runs (12 atoms, 280 k-points, spin-polarised): 22 s (bands at 52 k-points) and 29 s (bands at 239 k-points) on 16 vCPUs (AMD EPYC).", "Together these used 88 vCPU-minutes."]}}